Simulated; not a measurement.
{"formula": "In3AlP4", "space_group": "P-43m", "property": "Seebeck coefficient against doping and temperature", "of": {"carriers": "electrons"}, "method": {"name": "Boltzmann equation at a constant relaxation time, on r²SCAN's bands with spin–orbit coupling", "program": "The DFT code and BoltzTraP2 26.3.1"}, "notes": ["BoltzTraP2 interpolated the bands from 129 k-points that symmetry leaves distinct, and misses further points near the edges by about 2 meV.", "Each mass is that of one parabolic band with as many electrons and the same conductivity or Seebeck coefficient.", "While one sign of carrier conducts, the coefficient depends on how the relaxation time changes with energy, and not on its length. The second set of values has scattering in proportion to the density of states, which in doped crystals missed measurements by more, nearly always falling short, and sometimes had the wrong sign.", "Doping only moves the Fermi level in the static crystal's bands, which is crude at 10²¹ per cm³. Phonon drag and polarons are left out, and whether the crystal can be so doped or so heated isn't calculated.", "The remaining notes are on the crystal's structure and ground state.", "The gap in r²SCAN is typically 20 to 30% too narrow, by our tests."], "caution": "Some of these results are doubtful; see the notes after them.", "structure": {"cell": {"a": 5.793}, "sites": [["In", "3c", 0, 0.5, 0.5], ["Al", "1a", 0, 0, 0], ["P", "4e", 0.2386, 0.2386, 0.2386]], "relaxed_in": "r²SCAN", "starting_structure": "a calculated one from the Alexandria database"}, "values": {"net_doping_per_cm3": [1e+18, 1e+19, 1e+20, 1e+21], "seebeck_coefficient_microvolt_per_K": {"300 K": [-247, -90, -45, null], "600 K": [-343, -166, -110, null], "900 K": [-441, -261, -182, null]}, "seebeck_coefficient_with_scattering_by_density_of_states_microvolt_per_K": {"300 K": [-193, -49, 32, null], "600 K": [-276, -99, 24, null], "900 K": [-336, -148, -4, null]}, "conductivity_over_relaxation_time_1e18_per_ohm_m_s": {"300 K": [0.18, 1.6, 8.6, null], "600 K": [0.15, 1.4, 8.5, null], "900 K": [0.12, 1.2, 8.1, null]}, "undoped_seebeck_coefficient_microvolt_per_K": {"900 K": -440}, "undoped_seebeck_coefficient_with_scattering_by_density_of_states_microvolt_per_K": {"900 K": -891}, "undoped_conductivity_over_relaxation_time_1e18_per_ohm_m_s": {"900 K": 0.0002}, "undoped_carriers_of_each_sign_per_cm3": {"900 K": 1200000000000000.0}, "fermi_level_above_the_conduction_band_bottom_eV": {"300 K": [0.0, 0.1, 0.36, null], "600 K": [-0.07, 0.07, 0.32, null], "900 K": [-0.18, 0.01, 0.26, null]}, "conductivity_mass_in_electron_masses": {"300 K": [0.16, 0.18, 0.33, null], "600 K": [0.18, 0.2, 0.33, null], "900 K": [0.23, 0.24, 0.35, null]}, "seebeck_mass_in_electron_masses": {"300 K": [0.14, 0.15, 0.32, null], "600 K": [0.15, 0.17, 0.43, null], "900 K": [0.22, 0.25, 0.59, null]}, "highest_power_factor_over_relaxation_time_1e10_W_per_m_K2_s": {"300 K": 12, "600 K": 46, "900 K": 99}, "doping_at_that_power_factor_per_cm3": {"300 K": 4e+20, "600 K": 5e+20, "900 K": 7e+20}, "seebeck_coefficient_at_that_power_factor_microvolt_per_K": {"300 K": -65, "600 K": -118, "900 K": -155}, "with_a_coefficient_of_at_least_100_microvolt_per_K": {"highest_power_factor_over_relaxation_time_1e10_W_per_m_K2_s": {"300 K": 1.4}, "doping_at_that_power_factor_per_cm3": {"300 K": 4e+18}, "seebeck_coefficient_at_that_power_factor_microvolt_per_K": {"300 K": -139}}, "gap_of_these_bands_eV": 1.66}, "ground_state": {"method": "r²SCAN", "program": "dft", "energy_above_hull_meV_per_atom": 9, "magnetic_order": "none"}, "notes_on_the_results": {"notes": ["The bands have a gap of 1.66 eV, against a gap of 1.69 eV without spin–orbit coupling.", "Within 0.3 eV of their bottom, the conduction bands have minima at Γ (one valley).", "The undoped values hang on the gap, and the coefficient above all on the assumption that electrons and holes have the same relaxation time. At 900 K they hold only for a perfect crystal, since a real one's defects can outnumber so few carriers. At 900 K the coefficient can be tens of μV/K off, since the sums count no state over 18 kT from the Fermi level. At 300 and 600 K the gap is too wide for the sums to give them.", "A null Seebeck coefficient at one doping is where the Fermi level would lie over 0.5 eV beyond the gap, which wasn't calculated.", "The highest power factor is sought among the dopings of 10¹⁷ to 10²¹ per cm³ that give the coefficient the carriers' own sign, and leave the Fermi level within 0.5 eV of the gap. At 300, 600 and 900 K it is still rising at one of those limits. At 300 K its coefficient is under 100 μV/K in size, so the carriers' own conduction of heat would leave a poor thermoelectric."], "on_the_method": {"known_error": "In our only tests with gaps over 1 eV in r²SCAN, on three oxides and TiCoSb, whose gaps reach 2.2 eV, it fell short of all 14 measured coefficients, typically by a third."}}, "run_times": {"this_property": ["r²SCAN+SOC single point with band energies, 2 runs (8 atoms, 54 k-points): 12 s (bands at 2 k-points) and 19 s (bands at 19 k-points) on 4 vCPUs (AMD EPYC).", "r²SCAN+SOC single point with band energies, 2 runs (8 atoms, 54 k-points): 13 s (bands at 59 k-points) and 16 s (bands at 77 k-points) on 16 vCPUs (AMD EPYC).", "BoltzTraP2, band interpolation and Boltzmann transport (8 atoms, 22 bands, 129 irreducible k-points): 15 s on 4 vCPUs (AMD EPYC).", "BoltzTraP2, band interpolation and search for valleys (8 atoms, 22 bands, 129 irreducible k-points): 12 s on 4 vCPUs (AMD EPYC).", "Together these used 12 vCPU-minutes."]}}